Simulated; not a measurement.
{"material": "amorphous SiO₂/largely crystalline HfO₂ with an oxide layer of 50% Al and 50% Lu", "family": "dipole layers between amorphous silica and largely crystalline hafnia", "design": {"dopant": "Al", "codopant": "Lu", "share": 50}, "added_cations_1e14_per_cm2": {"Al": 3.63, "Lu": 3.63}, "method": "Learned potentials made this structure. NEP89 quenched the two films, and PET-MAD relaxed them, and then, with every mass set to 25 u, melted the middle of the stack at 5000 K, held it at 3200 K for 4.5 ps, cooled it to 1400 K in 9 ps and then to 100 K, and relaxed it. r²SCAN at 500 eV (PAW, Γ point, dipole correction) then relaxed it for up to 12 steps, towards 0.12 eV/Å. Atoms tagged 0 stayed where the potentials put them, and those tagged 2 moved as one body. The undoped stacks' and crystalline oxides' values were calculated beforehand in the DFT code, with the same PAW files. A threshold shift is the vacuum step of a blank, which is the same stack with a layer of HfO₂, less this stack's.", "check_against_measurements": "This method missed its check: for six elements, differences between mean shifts were 0.32 V off, where 0.25 was allowed and predicting no change gives 0.44. That supports a large change's direction, and not its size. The other quantities are unchecked. Measured with Al alone, in other stacks: +40 mV for each 10¹⁴/cm² (Suarez-Segovia et al., IEEE Electron Device Letters), and +0.12 V for 0.56 nm of its oxide (Zheng et al., IEEE Transactions on Electron Devices, 2022). No measured shift was compared for Lu.", "limits": "There is no silicon channel, gate metal or fixed charge, and the layer was put at the interface by hand. The potentials have no explicit long-range electrostatics. PET-MAD's energies favour large dipoles more than r²SCAN's do, so it probably exaggerates differences between layers. The slab's free faces can set its gap. The melt's height is fixed by an assumed volume for each oxide, which the added thickness mostly repeats.", "note": "This is one small glass. Its step scatters from glass to glass by 0.6 to 1.2 V, depending on the layer, so only the mean of many is a prediction. A state's shares are as the DFT code divides it among the atoms, and another division would give other shares.", "zero_of_the_shifts": "The blank only adds HfO₂ to HfO₂, which should shift nothing, yet its vacuum step lies 0.26 ± 0.05 V from that of the stack with no layer, for an unknown cause. So the zero of these shifts is unsure by about that much, and those from the blank were mostly more negative than the measured ones. This layer's mean shift is negative from the blank and positive from the stack with no layer, so the calculation doesn't show which way it moves a threshold.", "threshold_shift_of_all_cells_V": {"mean": -0.135, "standard_error": 0.084, "cells": 128, "mean_from_the_stack_with_no_layer": 0.13}, "r2SCAN": {"vacuum_step_hafnia_less_silica_eV": -1.367, "slab_gap_eV": 4.263, "highest_filled_state_shares": {"Si": 0.03, "O": 0.93, "Hf": 0.02, "Lu": 0.01, "Al": 0.01}, "lowest_empty_state_shares": {"Si": 0.0, "O": 0.4, "Hf": 0.6, "Lu": 0.0, "Al": 0.0}, "threshold_shift_V": -0.474, "largest_force_left_eV_per_angstrom": 0.179, "dopants": {"Al": {"effective_coordination_number": 4.23, "oxygen_bond_angstrom": 1.802, "share_of_its_oxygens_on_Si": 0.44, "share_of_its_oxygens_on_Hf": 0.56}, "Lu": {"effective_coordination_number": 4.57, "oxygen_bond_angstrom": 2.173, "share_of_its_oxygens_on_Si": 0.47, "share_of_its_oxygens_on_Hf": 0.63}}, "Si_O_Si_bridges": 40, "oxygens_on_one_Si": 16, "O_O_bonds": 0}, "structure_from_the_learned_potentials": {"cell_angstrom": [10.5, 10.5, 29.0], "elements": "Si O O O O Si Si O O O Si O Si O O Si Si O Si Si O O O O O O O Si O O Si O O O O O O O Si O Si Si O O Si O Si O O O O Si O O O O Si O O O Si O O Si O O Si O O Si Si Si O O O O Hf O O Hf Hf O O O O O Hf O O O O O Hf O O O Hf O O O O O O Hf O O Hf Hf Hf O O O O O Hf O O Hf Hf Hf O O Hf O O Hf O O O O Hf Hf O O Hf O Hf O Hf Hf O Hf Hf O O O Lu O Lu Lu O Lu Al O O Al Al O O Al O O O O", "tags": "11111010010010001101010101001101001111001001101010010010000111100101101111211121121112111212112221221111212212122111111222222121212211222212222211111111111111111111", "positions_angstrom": [[9.088, 4.554, 11.866], [5.604, 9.398, 14.331], [0.032, 4.213, 12.471], [9.807, 10.092, 11.717], [2.254, 8.351, 14.397], [1.683, 9.349, 6.134], [9.12, 6.955, 9.785], [3.358, 4.165, 8.73], [4.925, 0.256, 5.891], [8.495, 8.359, 10.276], [9.61, 0.079, 6.318], [5.833, 0.377, 8.358], [5.082, 2.381, 14.117], [0.012, 7.313, 9.01], [5.95, 8.423, 5.562], [5.747, 9.278, 8.628], [7.705, 2.146, 10.186], [1.584, 6.252, 13.08], [7.364, 8.308, 6.406], [5.844, 10.442, 15.573], [2.105, 6.207, 7.977], [8.59, 3.221, 11.075], [8.967, 1.576, 6.14], [7.623, 0.5, 10.739], [4.511, 8.769, 7.683], [5.464, 8.72, 10.107], [7.072, 8.589, 7.989], [4.584, 9.181, 6.088], [8.448, 7.744, 15.296], [2.424, 3.849, 13.153], [1.116, 0.447, 8.439], [6.149, 1.48, 15.02], [8.209, 4.13, 6.83], [3.106, 8.949, 5.411], [7.292, 8.921, 12.439], [5.958, 6.068, 11.371], [3.776, 2.492, 15.093], [4.278, 10.335, 16.177], [8.014, 2.541, 7.062], [8.266, 6.064, 8.73], [8.324, 9.59, 11.339], [0.682, 6.831, 7.605], [0.907, 7.991, 6.527], [1.404, 8.425, 11.668], [6.018, 8.266, 13.284], [1.533, 2.036, 8.424], [9.462, 8.955, 14.854], [8.243, 2.182, 8.634], [1.805, 5.073, 10.648], [2.145, 10.183, 7.446], [6.48, 2.259, 6.654], [0.926, 9.991, 11.464], [10.131, 0.107, 7.876], [10.202, 5.732, 6.949], [8.143, 5.008, 13.178], [7.892, 6.78, 6.237], [8.597, 5.654, 7.181], [3.987, 2.076, 7.464], [8.492, 9.428, 5.998], [9.282, 5.922, 11.02], [1.534, 4.827, 12.266], [3.78, 6.59, 9.96], [6.188, 2.554, 10.395], [5.31, 1.259, 7.095], [0.48, 10.253, 5.44], [3.489, 1.823, 10.01], [3.064, 2.584, 8.662], [1.21, 10.372, 9.927], [4.696, 8.079, 12.293], [2.675, 5.5, 9.297], [4.942, 7.246, 10.888], [1.277, 7.838, 13.167], [1.447, 3.296, 18.614], [0.377, 8.274, 19.459], [1.984, 9.496, 21.776], [8.809, 8.832, 18.187], [0.162, 9.686, 17.949], [5.573, 10.127, 18.506], [8.983, 9.496, 21.774], [2.074, 6.853, 15.96], [1.96, 6.976, 19.517], [3.735, 9.17, 23.588], [5.453, 5.198, 17.99], [9.263, 3.53, 18.807], [0.202, 0.62, 19.865], [1.98, 1.523, 21.574], [0.185, 4.549, 17.552], [0.221, 5.755, 19.935], [3.633, 5.538, 19.904], [5.484, 4.244, 21.774], [1.83, 4.172, 16.157], [8.984, 4.248, 21.778], [3.665, 9.599, 18.049], [7.383, 0.477, 20.004], [3.733, 1.477, 23.528], [0.233, 6.729, 23.539], [3.735, 0.109, 22.058], [9.01, 5.935, 17.823], [7.234, 6.728, 23.534], [1.985, 4.248, 21.773], [7.06, 7.98, 19.583], [9.366, 3.792, 16.075], [3.656, 0.272, 19.949], [5.544, 1.348, 19.474], [0.236, 3.918, 23.587], [3.792, 8.051, 19.416], [5.483, 8.024, 23.164], [0.233, 0.111, 22.059], [7.496, 4.454, 18.11], [7.232, 3.918, 23.589], [4.528, 1.29, 13.01], [0.233, 9.172, 23.587], [8.981, 1.524, 21.577], [5.655, 3.78, 13.544], [5.426, 6.762, 19.423], [0.186, 6.137, 15.789], [2.005, 0.306, 17.951], [8.907, 1.646, 19.359], [9.031, 7.174, 19.463], [8.983, 8.024, 23.165], [8.985, 6.775, 21.58], [3.735, 6.728, 23.536], [5.483, 2.772, 23.164], [5.481, 1.523, 21.578], [0.233, 1.478, 23.53], [2.106, 1.645, 19.45], [7.232, 9.169, 23.588], [1.821, 5.87, 17.871], [5.481, 6.771, 21.58], [7.256, 5.457, 19.863], [8.984, 2.773, 23.163], [1.983, 8.025, 23.168], [3.972, 2.521, 18.856], [6.919, 2.563, 18.579], [0.234, 5.363, 22.065], [5.485, 9.494, 21.772], [3.735, 5.362, 22.063], [7.234, 1.477, 23.535], [8.788, 5.785, 15.218], [7.234, 5.36, 22.062], [1.982, 6.775, 21.583], [1.984, 2.773, 23.16], [7.235, 0.111, 22.061], [3.734, 3.919, 23.588], [3.89, 6.025, 16.005], [10.258, 8.135, 13.648], [2.79, 0.281, 14.337], [7.06, 5.289, 16.138], [5.008, 1.006, 10.988], [9.689, 1.537, 15.532], [1.789, 0.286, 12.533], [3.386, 4.317, 17.831], [6.311, 5.301, 12.952], [0.077, 9.314, 16.013], [6.191, 6.781, 13.996], [5.581, 6.265, 16.405], [6.984, 9.022, 17.994], [2.177, 8.286, 17.376], [7.042, 10.015, 16.51], [2.178, 3.183, 14.772], [9.576, 0.946, 17.574], [1.218, 1.679, 14.945], [8.933, 10.417, 14.443], [5.753, 7.706, 17.425]]}, "structure_after_r2SCAN": {"cell_angstrom": [10.5, 10.5, 29.0], "elements": "Si O O O O Si Si O O O Si O Si O O Si Si O Si Si O O O O O O O Si O O Si O O O O O O O Si O Si Si O O Si O Si O O O O Si O O O O Si O O O Si O O Si O O Si O O Si Si Si O O O O Hf O O Hf Hf O O O O O Hf O O O O O Hf O O O Hf O O O O O O Hf O O Hf Hf Hf O O O O O Hf O O Hf Hf Hf O O Hf O O Hf O O O O Hf Hf O O Hf O Hf O Hf Hf O Hf Hf O O O Lu O Lu Lu O Lu Al O O Al Al O O Al O O O O", "tags": "11111010010010001101010101001101001111001001101010010010000111100101101111211121121112111212112221221111212212122111111222222121212211222212222211111111111111111111", "positions_angstrom": [[9.113, 4.602, 11.819], [5.655, 9.767, 13.907], [0.045, 4.2, 12.453], [9.889, 10.074, 11.569], [2.374, 8.36, 14.146], [1.683, 9.349, 6.134], [9.123, 6.968, 9.756], [3.358, 4.165, 8.73], [4.925, 0.256, 5.891], [8.5, 8.383, 10.179], [9.61, 0.079, 6.318], [5.833, 0.377, 8.358], [5.066, 2.722, 14.163], [0.012, 7.313, 9.01], [5.95, 8.423, 5.562], [5.747, 9.278, 8.628], [7.697, 2.153, 10.186], [1.593, 6.239, 12.998], [7.364, 8.308, 6.406], [5.914, 10.695, 15.234], [2.105, 6.207, 7.977], [8.575, 3.273, 11.054], [8.967, 1.576, 6.14], [7.707, 0.531, 10.705], [4.511, 8.769, 7.683], [5.485, 8.675, 10.077], [7.072, 8.589, 7.989], [4.584, 9.181, 6.088], [8.604, 8.08, 15.149], [2.552, 3.87, 12.896], [1.116, 0.447, 8.439], [6.218, 1.772, 14.855], [8.209, 4.13, 6.83], [3.106, 8.949, 5.411], [7.397, 8.91, 12.327], [6.064, 6.173, 11.346], [3.972, 3.133, 15.306], [4.364, 10.541, 15.836], [8.014, 2.541, 7.062], [8.266, 6.064, 8.73], [8.391, 9.618, 11.229], [0.682, 6.831, 7.605], [0.907, 7.991, 6.527], [1.492, 8.391, 11.484], [6.053, 8.434, 13.126], [1.533, 2.036, 8.424], [9.635, 9.227, 14.594], [8.243, 2.182, 8.634], [1.703, 5.097, 10.552], [2.145, 10.183, 7.446], [6.48, 2.259, 6.654], [0.996, 9.961, 11.386], [10.131, 0.107, 7.876], [10.202, 5.732, 6.949], [8.209, 5.161, 13.1], [7.892, 6.78, 6.237], [8.597, 5.654, 7.181], [3.987, 2.076, 7.464], [8.492, 9.428, 5.998], [9.373, 5.961, 10.989], [1.532, 4.826, 12.154], [3.792, 6.54, 9.995], [6.178, 2.521, 10.469], [5.31, 1.259, 7.095], [0.48, 10.253, 5.44], [3.465, 1.861, 10.036], [3.064, 2.584, 8.662], [1.339, 10.383, 9.894], [4.692, 8.101, 12.242], [2.675, 5.5, 9.297], [4.966, 7.259, 10.848], [1.352, 7.836, 12.981], [1.643, 3.417, 18.066], [0.58, 8.485, 19.043], [2.197, 9.735, 21.338], [9.01, 9.086, 17.737], [0.348, 9.941, 17.606], [5.779, 10.324, 18.095], [9.195, 9.735, 21.336], [2.291, 6.842, 15.632], [2.226, 7.208, 19.082], [3.947, 9.409, 23.151], [5.648, 5.379, 17.592], [9.432, 3.79, 18.524], [0.406, 0.82, 19.422], [2.192, 1.762, 21.136], [0.373, 4.852, 17.353], [0.416, 5.947, 19.404], [3.879, 5.782, 19.535], [5.696, 4.483, 21.337], [1.875, 4.617, 15.672], [9.197, 4.487, 21.34], [3.874, 9.749, 17.718], [7.586, 0.697, 19.584], [3.946, 1.716, 23.091], [0.445, 6.968, 23.101], [3.948, 0.348, 21.62], [9.068, 6.203, 17.421], [7.446, 6.967, 23.096], [2.197, 4.487, 21.335], [7.264, 8.195, 19.123], [9.497, 4.074, 15.872], [3.858, 0.474, 19.517], [5.756, 1.548, 19.043], [0.449, 4.157, 23.15], [4.024, 8.268, 19.096], [5.696, 8.262, 22.727], [0.445, 0.35, 21.621], [7.654, 4.643, 17.697], [7.445, 4.157, 23.152], [4.257, 1.671, 13.211], [0.445, 9.41, 23.15], [9.194, 1.763, 21.14], [5.686, 4.016, 13.45], [5.629, 6.921, 19.002], [0.315, 6.497, 15.731], [2.214, 0.483, 17.515], [9.089, 1.897, 18.961], [9.207, 7.435, 19.038], [9.195, 8.263, 22.727], [9.197, 7.014, 21.142], [3.947, 6.967, 23.099], [5.695, 3.011, 22.726], [5.694, 1.762, 21.14], [0.446, 1.717, 23.093], [2.324, 1.851, 19.005], [7.444, 9.408, 23.151], [2.184, 5.975, 17.556], [5.694, 7.01, 21.143], [7.427, 5.668, 19.465], [9.196, 3.012, 22.726], [2.195, 8.264, 22.73], [4.175, 2.733, 18.496], [7.132, 2.733, 18.121], [0.446, 5.602, 21.627], [5.697, 9.733, 21.334], [3.947, 5.6, 21.625], [7.447, 1.716, 23.097], [8.996, 6.12, 15.079], [7.446, 5.599, 21.625], [2.195, 7.014, 21.146], [2.196, 3.012, 22.722], [7.447, 0.35, 21.623], [3.946, 4.158, 23.15], [4.132, 6.118, 15.58], [10.349, 8.218, 13.458], [2.498, 0.151, 14.468], [7.225, 5.459, 15.766], [4.854, 1.167, 11.241], [9.766, 1.879, 15.212], [1.822, 0.217, 12.512], [3.67, 4.398, 17.221], [6.42, 5.486, 12.935], [0.413, 9.701, 15.576], [6.255, 7.023, 13.986], [5.792, 6.514, 15.907], [7.159, 9.212, 17.552], [2.429, 8.402, 17.026], [7.151, 10.195, 16.072], [2.335, 3.375, 14.562], [9.73, 1.182, 17.188], [1.346, 1.944, 14.819], [9.096, 10.662, 14.122], [5.887, 7.911, 17.008]]}, "run_times": ["melt and quench of 2 cells with the learned potential PET-MAD, 64 runs (164 atoms): 1,995 to 9,779 s each on 4 vCPUs (AMD EPYC, Intel Xeon).", "r²SCAN relaxation, 128 runs (164 atoms): 112 to 1,323 s each on 16 vCPUs (AMD EPYC, Intel Xeon).", "HSE06 single point, 4 runs (164 atoms): 465 to 847 s each on 16 vCPUs (AMD EPYC, Intel Xeon)."]}